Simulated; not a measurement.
{"formula": "Y6NiSn2", "space_group": "P-62m", "property": "Mössbauer parameters", "of": {"nucleus": "119Sn"}, "method": {"name": "r²SCAN", "program": "dft", "known_error": "In our tests its isomer shifts missed 27 measured ones by 0.12 mm/s on average, and its splittings were typically a quarter off, and too large for tin(II)."}, "notes": ["The parameters are for atoms at rest. Velocities are for the γ ray of 23.87 keV. The splitting has the sign of eQVzz, for the excited level's tabulated quadrupole moment Q of −132 mb (Stone, IAEA, INDC(NDS)-0833, 2021).", "The hyperfine field rests on the calculated magnetic order, leaves out its orbital and dipolar parts, and isn't given as a value. At Sb in Pd₂MnSb it was 15% too large (Phys. Rev. C 13, OSTI 7362589).", "The isomer shift is against CaSnO₃ or SnO₂, from the density at the nucleus by a straight line that is fitted to the measured shifts of 27 sites. How well it ranks similar crystals hasn't been tested.", "Spin–orbit coupling is left out, which can move the gradients at and beside Sn. In our tests it moved some heavy elements' by next to nothing, and Bi's in Bi₂Se₃ by over half.", "The gradients are those of the magnetic state, whose order, uneven filling of the orbitals or slight distortion can give a site a gradient or an asymmetry that the structure's symmetry forbids.", "The remaining notes are on the crystal's structure and ground state.", "r²SCAN can give a metal moments that are too large, or that the real one lacks, and can choose the wrong order."], "structure": {"cell": {"a": 8.447, "c": 3.992}, "sites": [["Y", "3f", 0.4048, 0, 0], ["Y", "3g", 0.7606, 0, 0.5], ["Ni", "1a", 0, 0, 0], ["Sn", "2d", "1/3", "2/3", 0.5]], "relaxed_in": "r²SCAN", "starting_structure": "a calculated one from the Alexandria database"}, "values": {"sites": {"Sn": {"isomer_shift_mm_per_s": 1.81, "quadrupole_splitting_mm_per_s": -0.85, "Vzz_1e21_V_per_m2": 10.2, "asymmetry": 0, "Vzz_axis": "along c", "contact_hyperfine_field_T": null}}}, "ground_state": {"method": "r²SCAN", "program": "dft", "energy_above_hull_meV_per_atom": 41, "magnetic_order": "ferromagnetic"}, "notes_on_the_results": {"notes": ["At Sn the calculation gives a contact hyperfine field of −0.9 T, counted as positive along the crystal's net spin moment.", "By Löwdin's projections, Sn's valence shell holds 1.37 s and 3.32 p electrons, of which the p orbital along the axis of Vzz holds 1.01 electrons, and the two across it 1.15 each on average. These counts move charge from anions to cations, so they compare only between sites with like neighbours, and to about 0.03 electron. In our tests an imbalance of under 0.2 electron followed the gradient poorly. In a few test crystals an s electron was worth about +3.6 mm/s of shift, and a p electron −0.4."]}, "run_times": {"this_property": ["r²SCAN single point with electric field gradients, 2 runs (9 atoms, spin-polarised): 74 s (1,024 k-points) and 2.0 min (2,100 k-points) on 16 vCPUs (AMD EPYC).", "r²SCAN single point (9 atoms, 468 k-points, spin-polarised): 2.7 min on 4 vCPUs (AMD EPYC).", "Together these used 62 vCPU-minutes."]}}